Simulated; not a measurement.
{"property": "adsorption energy", "adsorbate": "Ni(MeCp)2", "adsorbate_name": "bis(methylcyclopentadienyl)nickel", "adsorbate_formula": "C12H14Ni", "surface": "bare Cu(111)", "series": ["Adsorption of compounds of Ni on bare Cu(111), changing the ligands"], "definition": "The energy of the slab with one adsorbate, less those of the relaxed clean slab and the free adsorbate, so that a negative one means binding. It has no zero-point, thermal or spin–orbit term.", "method": "Plane-wave PAW DFT, with a dipole correction and Gaussian smearing of 0.2 eV, extrapolated to none. r²SCAN+rVV10 relaxed the slabs at a cutoff of 570 eV with a shifted 2×2 mesh, and their energies are single points with a shifted 4×4 mesh. rev-vdW-DF2 and vdW-DF2 each relaxed the lowest structure and its references again, with no search of its own (so a looser form may be lower in it) and with the slab scaled to its own lattice, at 510 eV (570 for vdW-DF2). The free adsorbate is in a box, at Γ with 0.01 eV of smearing, relaxed from a conformer that the learned potential OrbMol chose. The DFT code's cutoffs are the middle of a smooth edge, and its single points have its search for lower electronic states. Its runs with the adsorbate are spin-polarised, with a free moment.", "slab": "The slab was cut from the bulk crystal, with 4 atomic layers. The lowest 2 are held at the bulk's places. Its cell has 64 Cu, and one adsorbate on one side, which is 1.14 per nm².", "search": "The learned potential PET-MAD with D3 and another learned potential proposed poses from 240 starts and 48 further moves. DFT took a few steps in 14 trials, and went on to relax 3. The search was for the whole molecule, and didn't look for its reactions, whose products may lie much lower. A further search with PET-MAD, from 80 more starts, let the molecule's ligands slip on its metal, and DFT's trials include its best whole poses. Starts were put in contact, so a barrier may lie between the gas and a structure here.", "known_errors": "Against 16 measured energies of NH₃ and small organic molecules on Cu, Ag, Au and Pt, r²SCAN+rVV10 failed our check. It missed them by 0.22 eV on average (31% of their mean), always binding too strongly, and changes between like cases by 0.22 eV (42%). The other methods' errors in the energies were 11% in rev-vdW-DF2, 34% in vdW-DF2 and 55% in RPBE (4 cases). None of those adsorbates had Ni. Against the RPA on its own structures, on Cu, Ru, Mo and TiN, r²SCAN+rVV10 bound molecules more strongly by 0.42 eV on average (44%, in 38 cases), and atoms and radicals by 0.45 eV (12%, in 17). rev-vdW-DF2 did so by 21% and 13%. In 70 random cases, two searches that were at least as thorough as this one differed by over 0.05 eV in five (by up to 1.2 eV, or about 50%), and in a sixth only one of them found a minimum with the molecule whole. So a lower structure is missed in a few per cent or more. In 25 cases, 1.3 to 2 times the area moved the energy by 0.02 eV on average (1%), and 0.19 at most. On ten metallic faces two more held layers moved CO's and O's energies by 0.06 eV on average (2%), and by 0.13 at most.", "adsorption_energy_eV": {"r²SCAN+rVV10": -1.12, "rev-vdW-DF2": -0.95, "vdW-DF2": -0.66}, "agreement": "The 3 functionals agree on the sign. They span 0.46 eV, or 41% of r²SCAN+rVV10's value.", "log10_of_the_desorption_rate_per_s": {"about": "Only an estimate, which takes the binding energy for the barrier. Its prefactor of 1e16 per second is assumed, and could be off by two or three powers of ten. Each 0.1 eV of error in the energy is about another, and r²SCAN+rVV10 mostly binds too strongly, so the true rate is probably higher, and may lie outside the range. A reaction may come first.", "150 °C": {"r²SCAN+rVV10": 3, "range_over_the_functionals": [3, 8]}, "300 °C": {"r²SCAN+rVV10": 6, "range_over_the_functionals": [6, 10]}}, "in_r²SCAN+rVV10": {"geometry": {"about": "A bond here is a distance within 0.4 Å of the sum of two covalent radii, or 0.3 Å with H.", "binding": "1 of its C is bonded to 1 Cu of the surface.", "bonds_to_the_surface": {"adsorbate C (which had bonds to 2 C, 1 H and 1 Ni) to surface Cu": {"ang": [2.42], "bond_index_ICOBI": [0.08]}}, "height_of_its_lowest_C_over_the_outermost_Cu_ang": 2.44, "its_most_changed_bonds_free_and_adsorbed_ang": {"Ni–C": [[2.171, 2.142], [2.171, 2.144], [2.162, 2.14], [2.164, 2.185]], "C–C": [[1.419, 1.433], [1.422, 1.433], [1.424, 1.431], [1.422, 1.428]]}, "largest_move_in_the_slab_but_for_H_ang": {"Cu": 0.06}, "shortest_distance_to_its_periodic_images_ang": 3.47}, "parts_of_the_energy_eV": {"straining_the_slab": 0.03, "straining_the_adsorbate": 0.07, "between_its_periodic_images_without_the_slab": -0.03, "joining_the_two_in_those_shapes": -1.19}, "rVV10's_term_within_the_whole_eV": -0.67, "bader_charges_e": {"net_on_the_adsorbate's_atoms": 0.09, "at_its_closest_bonds_before_and_after": {"adsorbate C (which had bonds to 2 C, 1 H and 1 Ni)": [-0.12, -0.17], "surface Cu": [-0.03, 0.07]}}, "dipole_of_the_free_adsorbate_debye": 0.54, "work_function_clean_and_covered_eV": [4.93, 3.52], "d_band_centre_of_the_clean_site_from_the_fermi_level_eV": {"Cu": -2.6}, "moments_muB": {"free_adsorbate": 2.0, "clean_slab": 0.0, "slab_with_the_adsorbate": 1.75, "of_which_on_the_adsorbate_by_hirshfeld": 1.71}, "structure": {"about": "In Å, from the slab's nearest atom, with z along the outward normal.", "cell_ang": [[10.07, 0.0, 0.0], [-5.035, 8.721, 0.0], [0.0, 0.0, 27.0]], "adsorbate": ["Ni 1.81 -1.29 4.47", "C 1.03 -2.46 6.09", "C 0.08 -1.46 5.73", "C -1.31 -1.68 5.22", "C 0.71 -0.20 5.95", "C 2.03 -0.42 6.43", "C 2.22 -1.82 6.52", "H 0.87 -3.53 6.01", "H -1.62 -0.88 4.56", "H -1.38 -2.62 4.67", "H -2.02 -1.73 6.05", "H 0.26 0.77 5.75", "H 2.75 0.34 6.68", "H 3.13 -2.32 6.84", "C 2.53 -0.14 2.80", "C 3.42 -1.22 3.07", "C 4.87 -1.11 3.42", "C 2.69 -2.43 2.88", "C 1.35 -2.10 2.50", "C 1.25 -0.67 2.46", "H 2.78 0.91 2.88", "H 5.48 -1.00 2.52", "H 5.22 -2.00 3.95", "H 5.05 -0.23 4.05", "H 3.08 -3.43 3.02", "H 0.52 -2.79 2.46", "H 0.34 -0.10 2.35"], "nearest_atoms_of_the_slab": ["Cu 0.00 0.00 0.00", "Cu 1.26 -2.21 0.09", "Cu 5.05 -0.01 0.01", "Cu 2.54 0.02 0.05", "Cu 6.31 -2.19 0.03", "Cu 0.00 -4.38 0.01", "Cu 3.81 -2.21 0.01", "Cu -1.27 -2.20 0.01", "Cu 2.53 -4.39 0.01", "Cu 3.79 2.18 0.03", "Cu 7.56 -0.01 0.03", "Cu 1.27 2.19 0.01", "Cu -1.25 2.17 0.03", "Cu 5.05 -4.38 0.03"]}}, "as_the_other_functionals_relaxed_it": {"rev-vdW-DF2": {"lattice_longer_by_percent": 1.3, "bond_from_its_C_to_Cu_ang": 2.45}, "vdW-DF2": {"lattice_longer_by_percent": 5.4, "binding": "No atom of it is within bonding distance of the surface, and it has no ordinary hydrogen bond.", "distance_from_its_C_to_Cu_ang": 3.1}}, "orbital_levels_from_the_vacuum_eV": {"about": "An empty level within 1.2 eV of the vacuum is left out.", "r²SCAN+rVV10": {"free_adsorbate": {"highest_filled": -3.86, "lowest_empty": -2.02}}}, "runs_below": "They are those on the slab with its adsorbate, and any that ran out of memory. The references' had like inputs, and are left out with their warnings. The first steps were stopped after six on purpose, which the DFT code can call a failure.", "run_times": ["relaxations with a learned potential, and not DFT (91 atoms): 38 s on one shared H100.", "search for poses with the learned potential PET-MAD-S 1.6.0 and D3, 2 runs (91 atoms): 1,377 to 1,555 s each on 16 vCPUs (AMD EPYC).", "r²SCAN+rVV10 first steps from several poses in the DFT code, 4 runs (91 atoms): 1,379 to 2,306 s each on 8 vCPUs (AMD EPYC).", "r²SCAN+rVV10 relaxation, 3 runs (91 atoms): 713 to 1,769 s each on 8 vCPUs (AMD EPYC).", "r²SCAN+rVV10 single point (91 atoms): 615 s on 32 vCPUs (AMD EPYC).", "rev-vdW-DF2 relaxation (91 atoms): 663 s on 8 vCPUs (AMD EPYC).", "rev-vdW-DF2 single point (91 atoms): 195 s on 32 vCPUs (AMD EPYC).", "vdW-DF2 relaxation (91 atoms): 898 s on 8 vCPUs (AMD EPYC).", "vdW-DF2 single point (91 atoms): 181 s on 32 vCPUs (AMD EPYC)."]}